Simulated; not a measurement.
{"formula": "FeRu", "space_group": "P4/mmm", "property": "plasma frequency and Fermi velocity", "method": {"name": "r²SCAN", "program": "The DFT code and BoltzTraP2 26.3.1", "known_error": "In our tests on 28 metals, its plasma frequencies missed the measured ones by 13% in the median and were mostly too high, most of all in the magnets Fe and FeSn, at 1.7 and 2.6 times the measured."}, "notes": ["BoltzTraP2 interpolated the bands from 198 irreducible k-points. The sums over the Fermi surface are at 300 K, without spin–orbit coupling. The plasma frequency is Drude's, unscreened. All electrons are taken to have one mean free path λ, which isn't calculated. Correlations that make electrons heavier are left out.", "These are the figures of the magnetic order that is given, and can change much with that order.", "The remaining notes are on the crystal's structure and ground state.", "r²SCAN puts the magnetic metals Cr, Fe and Co too low in energy beside many of their compounds, so one that has been made can seem unstable, most of all where that element is among its competing phases.", "r²SCAN can give a metal moments that are too large, or that the real one lacks, and can choose the wrong order."], "caution": "The crystal's structure or ground state is in some doubt; see the notes after the results.", "values": {"plasma_frequency_eV": 4.04, "rms_fermi_velocity_1e5_m_per_s": 3.34, "resistivity_times_mean_free_path_1e-16_ohm_m2": 11.5, "lowest_plasma_frequency_eV": 2.16, "highest_plasma_frequency_eV": 4.71, "resistivity_times_mean_free_path_along_best_axis_1e-16_ohm_m2": 8.62, "resistivity_times_mean_free_path_along_worst_axis_1e-16_ohm_m2": 33.6}, "structure": {"cell": {"a": 2.99, "c": 2.918}, "sites": [["Fe", "1a", 0, 0, 0], ["Ru", "1d", 0.5, 0.5, 0.5]], "relaxed_in": "r²SCAN", "starting_structure": "a calculated one from the Open Quantum Materials Database"}, "ground_state": {"method": "r²SCAN", "program": "dft", "energy_above_hull_meV_per_atom": 48, "magnetic_order": "antiferromagnetic"}, "notes_on_the_results": {"notes": ["The plasma frequency is 4.71 eV in the ab plane and 2.16 along c, with a root mean square of 4.04. On their own k-mesh, these sums have 0.73 states per eV and atom at the Fermi level.", "The resistivity times λ is 8.62 × 10⁻¹⁶ Ω m² in the ab plane and 33.6 along c, with a harmonic mean of 11.5.", "The remaining notes are on the crystal's structure and ground state.", "The crystal's relaxation moved far from the starting structure.", "The crystal's structure is within 0.1 Å of space group Pm-3m.", "The crystal's relaxation began in space group Pmma with 4 atoms in the primitive cell, and ended within 0.03 Å of the higher symmetry of space group P4/mmm.", "A non-collinear magnetic order, of which none was calculated, is likely to be lower.", "The ground state leaves out spin–orbit coupling, which is strong on Ru, and can change or remove the moments, and with them the order and any gap."]}, "run_times": {"this_property": ["r²SCAN single point with band energies, 3 runs (8 atoms, 864 k-points, spin-polarised): from 12 s (bands at 84 k-points) to 25 s (bands at 320 k-points) on 16 vCPUs (AMD EPYC), summing to 53 s.", "BoltzTraP2, band interpolation and Boltzmann transport, 2 runs (8 atoms, 20 bands): 10 s (84 irreducible k-points) and 10 s (198 irreducible k-points) on 4 vCPUs (AMD EPYC).", "Together these used 15 vCPU-minutes."]}}